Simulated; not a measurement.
{"formula": "C6H17Cl2N3O5Pt", "space_group": "P-1", "property": "spin–orbit splittings at the band edges", "method": {"name": "r²SCAN with spin–orbit coupling", "program": "dft", "known_error": "In our tests on 11 semiconductors with no atom heavier than tellurium, r²SCAN's split-off energies were typically 5% under the measured ones (in Carrier and Wei, arXiv:cond-mat/0403409), while its gaps are usually too narrow, and its spin splittings have had only one test against measurement (Sakano et al., arXiv:1205.3005)."}, "notes": ["The bands, and so the gap, were made self-consistent with spin–orbit coupling, with no atom moved.", "The crystal has an inversion, which with time reversal keeps every level twofold, so no band's spins are split.", "Coordinates of k are in the reciprocal axes of the conventional cell.", "The remaining notes are on the crystal's structure and ground state.", "In a crystal of molecules, the gap in r²SCAN+rVV10 was typically 35 to 45% narrower than by G₀W₀ in our tests."], "values": {"r²SCAN_gap_without_the_coupling_eV": 2.94, "r²SCAN_gap_with_the_coupling_eV": 2.99, "valence_top_at": "zone-boundary point k = (−0.5, 0.5, 0.5)", "conduction_bottom_at": "near k = (0, 0, 0.33)", "valence_spin_splitting_meV": 0, "valence_spin_splitting_coefficient_α_eV_Å": 0, "conduction_spin_splitting_meV": 0, "conduction_spin_splitting_coefficient_α_eV_Å": 0}, "structure": {"cell": {"a": 7.617, "b": 8.895, "c": 10.127, "alpha": 94.29, "beta": 96.01, "gamma": 108.33}, "sites": [["N", "2i", 0.0438, 0.2255, 0.4447], ["N", "2i", 0.3226, 0.4932, 0.6126], ["N", "2i", 0.4388, 0.8022, 0.9221], ["H", "2i", 0.0251, 0.7251, 0.9129], ["H", "2i", 0.0532, 0.114, 0.425], ["H", "2i", 0.0665, 0.901, 0.8324], ["H", "2i", 0.0873, 0.7765, 0.5967], ["H", "2i", 0.1396, 0.3004, 0.3947], ["H", "2i", 0.1684, 0.9077, 0.9996], ["H", "2i", 0.1719, 0.6278, 0.2082], ["H", "2i", 0.2787, 0.1667, 0.0781], ["H", "2i", 0.3046, 0.5977, 0.651], ["H", "2i", 0.3297, 0.4978, 0.5127], ["H", "2i", 0.3496, 0.8427, 0.1081], ["H", "2i", 0.4204, 0.6704, 0.0859], ["H", "2i", 0.414, 0.2096, 0.2396], ["H", "2i", 0.4277, 0.3623, 0.1326], ["H", "2i", 0.4478, 0.4887, 0.656], ["H", "2i", 0.4112, 0.1387, 0.8866], ["H", "2i", 0.4522, 0.0628, 0.6101], ["Pt", "2i", 0.1075, 0.3004, 0.6452], ["C", "2i", 0.1298, 0.8385, 0.9017], ["C", "2i", 0.1726, 0.5583, 0.293], ["C", "2i", 0.2884, 0.8057, 0.8423], ["C", "2i", 0.3896, 0.1559, 0.5874], ["C", "2i", 0.412, 0.2363, 0.1366], ["C", "2i", 0.4481, 0.7944, 0.0652], ["O", "2i", 0.057, 0.5613, 0.377], ["O", "2i", 0.26, 0.1527, 0.6633], ["O", "2i", 0.2787, 0.7817, 0.7179], ["O", "2i", 0.2781, 0.4784, 0.3078], ["O", "2i", 0.439, 0.2455, 0.5033], ["Cl", "2i", 0.1466, 0.9143, 0.3188], ["Cl", "2i", 0.189, 0.3917, 0.8722]], "relaxed_in": "r²SCAN+rVV10", "starting_structure": "a measured one from the Crystallography Open Database"}, "ground_state": {"method": "r²SCAN+rVV10", "program": "dft", "energy_above_hull_meV_per_atom": 179, "magnetic_order": "none"}, "notes_on_the_results": {"notes": ["Without the coupling, neither edge is a threefold level that lies clear of the other bands, so no split-off energy is given."]}, "run_times": {"this_property": ["r²SCAN single point, 2 runs (68 atoms): 7 s (18 k-points) and 20 s (75 k-points) on 16 vCPUs (AMD EPYC).", "r²SCAN single point with band energies, 3 runs (68 atoms, 18 k-points): from 18 s (bands at 78 k-points) to 34 s (bands at 52 k-points) on 16 vCPUs, summing to 81 s.", "r²SCAN+SOC single point with band energies (68 atoms, 18 k-points, with a search for the band edges over many further k-points): 27 s on 16 vCPUs (AMD EPYC).", "Together these used 36 vCPU-minutes."]}}